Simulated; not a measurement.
{"formula": "Cu2BeSnSe4", "space_group": "I-4", "property": "Seebeck coefficient against doping and temperature", "of": {"carriers": "holes"}, "method": {"name": "Boltzmann equation at a constant relaxation time, on HSE06's bands with spin–orbit coupling, as our own script fitted them to its levels and r²SCAN's", "program": "Our DFT code and BoltzTraP2 26.3.1", "known_error": "In our tests on 16 doped crystals with gaps under 1 eV in r²SCAN, it missed 66 measured coefficients by 20 μV/K in the median, and nine in ten by under 70."}, "notes": ["BoltzTraP2 interpolated the bands from 289 k-points that symmetry leaves distinct, and misses further points near the edges by about 1 meV.", "Each mass is that of one parabolic band with as many holes and the same conductivity or Seebeck coefficient.", "The values without an axis are for grains of all orientations side by side.", "While one sign of carrier conducts, the coefficient depends on how the relaxation time changes with energy, and not on its length. The second set of values has scattering in proportion to the density of states, which in doped crystals missed measurements by more, nearly always falling short, and sometimes had the wrong sign.", "Doping only moves the Fermi level in the static crystal's bands, which is crude at 10²¹ per cm³. Phonon drag and polarons are left out, and whether the crystal can be so doped or so heated isn't calculated.", "The remaining notes are on the crystal's structure and ground state.", "r²SCAN puts Cu's and Ag's filled d levels too high, so such a compound's gap is typically 0.6 to 1.1 eV too narrow, and can close."], "caution": "Some of these results are doubtful; see the notes after them.", "structure": {"cell": {"a": 5.593, "c": 11.016}, "sites": [["Cu", "2a", 0, 0, 0], ["Cu", "2c", 0, 0.5, 0.25], ["Be", "2b", 0, 0, 0.5], ["Sn", "2d", 0, 0.5, 0.75], ["Se", "8g", 0.224, 0.2507, 0.3871]], "relaxed_in": "r²SCAN", "starting_structure": "a calculated one, made by putting other elements into a structure from the Materials Project or the Crystallography Open Database and relaxing it with the learned potential PET-OMat"}, "values": {"net_doping_per_cm3": [1e+18, 1e+19, 1e+20, 1e+21], "seebeck_coefficient_microvolt_per_K": {"300 K": [515, 320, 148, 60], "600 K": [631, 434, 247, 109], "900 K": [691, 505, 312, 147]}, "seebeck_coefficient_with_scattering_by_density_of_states_microvolt_per_K": {"300 K": [448, 254, 91, 25], "600 K": [548, 351, 166, 47], "900 K": [492, 413, 223, 72]}, "seebeck_coefficient_by_axis_microvolt_per_K": {"a": {"300 K": [514, 319, 146, 59], "600 K": [629, 432, 244, 108], "900 K": [687, 502, 310, 145]}, "c": {"300 K": [518, 323, 152, 61], "600 K": [636, 438, 251, 111], "900 K": [698, 509, 316, 150]}}, "conductivity_over_relaxation_time_1e18_per_ohm_m_s": {"300 K": [0.039, 0.39, 3.8, 33], "600 K": [0.036, 0.36, 3.6, 32], "900 K": [0.034, 0.33, 3.3, 30]}, "conductivity_over_relaxation_time_by_axis_1e18_per_ohm_m_s": {"a": {"300 K": [0.039, 0.38, 3.7, 31], "600 K": [0.035, 0.35, 3.4, 30], "900 K": [0.032, 0.32, 3.2, 28]}, "c": {"300 K": [0.04, 0.4, 4.0, 36], "600 K": [0.039, 0.39, 3.8, 36], "900 K": [0.037, 0.36, 3.6, 33]}}, "undoped_seebeck_coefficient_microvolt_per_K": {"600 K": -558, "900 K": -322}, "undoped_seebeck_coefficient_with_scattering_by_density_of_states_microvolt_per_K": {"600 K": -911, "900 K": -598}, "undoped_seebeck_coefficient_by_axis_microvolt_per_K": {"a": {"600 K": -604, "900 K": -376}, "c": {"600 K": -447, "900 K": -187}}, "undoped_conductivity_over_relaxation_time_1e18_per_ohm_m_s": {"600 K": 8e-05, "900 K": 0.0062}, "undoped_conductivity_over_relaxation_time_by_axis_1e18_per_ohm_m_s": {"a": {"600 K": 8.5e-05, "900 K": 0.0067}, "c": {"600 K": 7.1e-05, "900 K": 0.0054}}, "undoped_carriers_of_each_sign_per_cm3": {"600 K": 500000000000000.0, "900 K": 5e+16}, "fermi_level_below_the_valence_band_top_eV": {"300 K": [-0.09, -0.02, 0.06, 0.24], "600 K": [-0.24, -0.12, 0.01, 0.22], "900 K": [-0.42, -0.24, -0.05, 0.19]}, "conductivity_mass_in_electron_masses": {"300 K": [0.72, 0.72, 0.74, 0.86], "600 K": [0.78, 0.78, 0.79, 0.88], "900 K": [0.84, 0.84, 0.85, 0.94]}, "seebeck_mass_in_electron_masses": {"300 K": [1.2, 1.2, 1.3, 2.0], "600 K": [1.5, 1.5, 1.5, 2.0], "900 K": [1.7, 1.7, 1.7, 2.0]}, "highest_power_factor_over_relaxation_time_1e10_W_per_m_K2_s": {"300 K": 12, "600 K": 38, "900 K": 65}, "doping_at_that_power_factor_per_cm3": {"300 K": 1e+21, "600 K": 1e+21, "900 K": 1e+21}, "seebeck_coefficient_at_that_power_factor_microvolt_per_K": {"300 K": 60, "600 K": 109, "900 K": 147}, "with_a_coefficient_of_at_least_100_microvolt_per_K": {"highest_power_factor_over_relaxation_time_1e10_W_per_m_K2_s": {"300 K": 9.1}, "doping_at_that_power_factor_per_cm3": {"300 K": 2e+20}, "seebeck_coefficient_at_that_power_factor_microvolt_per_K": {"300 K": 102}}, "gap_of_these_bands_eV": 1.12}, "ground_state": {"method": "r²SCAN", "program": "our DFT code", "energy_above_hull_meV_per_atom": 18, "magnetic_order": "none"}, "repeats": [{"of": "Boltzmann transport at a constant relaxation time", "report": ["VASP repeated HSE06, without spin–orbit coupling and on a coarser k-mesh, at 29 of the fit's k-points, chiefly those near the carriers' band edges. Its levels near the edges there differ from our DFT code's by up to 29 meV, and the fit was made again with those differences added. What the finer mesh and the coupling do to the bands is still our DFT code's, and is unchecked. The interpolation, the sums and what is assumed of the scattering are the same for both codes.", "The bands then have a gap of 1.09 eV.", "At the same dopings, the Seebeck coefficients in μV/K are 516, 321, 149 and 60 at 300 K; 632, 434, 247 and 109 at 600 K; 687, 505, 312 and 147 at 900 K.", "Undoped, the coefficient is −549 at 600 K; −322 at 900 K.", "The doped conductivities over the relaxation time, in 10¹⁸/(Ω m s), are 0.039, 0.39, 3.8 and 33 at 300 K; 0.036, 0.36, 3.5 and 32 at 600 K; 0.034, 0.33, 3.3 and 30 at 900 K."], "run_times": {"this_calculation": ["Our DFT code, HSE06 single point with band energies, 5 runs (8 atoms, 16 k-points): from 17 s to 22 s (both of those: bands at 6 k-points) on 16 vCPUs (AMD EPYC), summing to 93 s.", "BoltzTraP2, band interpolation and Boltzmann transport (8 atoms, 10 bands, 289 irreducible k-points): 14 s on 4 vCPUs (AMD EPYC).", "BoltzTraP2, band interpolation and search for valleys (8 atoms, 10 bands, 289 irreducible k-points): 12 s on 4 vCPUs (AMD EPYC)."]}}], "notes_on_the_results": {"notes": ["The bands are r²SCAN's, corrected by a fit to HSE06's own levels at 36 k-points. Near the edges the fit misses a point that is left out of it by about 5 meV, on average.", "The bands have a gap of 1.12 eV, against a gap of 0.45 eV in r²SCAN with spin–orbit coupling.", "Within 0.3 eV of their top, the valence bands have maxima at Γ (one valley, shared by 2 bands) and at Γ (one valley, 0.25 eV lower).", "The undoped crystal's own electrons and holes change the coefficient by 10 μV/K or more up to 10¹⁸ per cm³ at 900 K, and the second set's often at heavier doping and lower temperature too. Those values hang on the gap, and on giving electrons and holes the same relaxation time.", "The undoped values hang on the gap, and the coefficient above all on the assumption that electrons and holes have the same relaxation time. At 600 and 900 K they hold only for a perfect crystal, since a real one's defects can outnumber so few carriers. At 600 K the coefficient can be tens of μV/K off, since the sums count no state over 18 kT from the Fermi level. At 300 K the gap is too wide for the sums to give them.", "The highest power factor is sought among the dopings of 10¹⁷ to 10²¹ per cm³ that give the coefficient the carriers' own sign, and leave the Fermi level within 0.5 eV of the gap. At 300, 600 and 900 K it is still rising at one of those limits. At 300 K its coefficient is under 100 μV/K in size, so the carriers' own conduction of heat would leave a poor thermoelectric."]}, "run_times": {"this_property": ["Our DFT code, r²SCAN+SOC single point with band energies, 7 runs (8 atoms, 128 k-points): from 15 s (bands at 6 k-points) to 38 s (bands at 69 k-points) on 16 vCPUs (AMD EPYC), summing to 3.2 min.", "Our DFT code, HSE06+SOC single point with band energies, 2 runs (8 atoms, 3×3×3 k-mesh, light settings): 96 s (bands at 12 k-points) and 3.2 min (bands at 18 k-points) on 16 vCPUs (AMD EPYC).", "BoltzTraP2, band interpolation and Boltzmann transport (8 atoms, 10 bands, 289 irreducible k-points): 15 s on 4 vCPUs (AMD EPYC).", "BoltzTraP2, band interpolation and search for valleys (8 atoms, 10 bands, 289 irreducible k-points): 12 s on 4 vCPUs (AMD EPYC)."]}}